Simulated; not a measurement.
{"formula": "Ba5As2", "space_group": "C2/c", "property": "electric field gradients and quadrupole couplings", "method": {"name": "r²SCAN+rVV10", "program": "dft", "known_error": "In our tests on 74 crystals, none a known magnet or with a U, 83 quadrupole couplings lay typically 10% from the measured ones, but small ones can be far off, and in four salts with nearly degenerate d orbitals Fe's Mössbauer splittings were mostly 1.6 to 3 times too large."}, "notes": ["The gradients are for atoms at rest. Vzz is the tensor's principal value of largest size. A coupling is the size of eQVzz/h, for the isotope's tabulated quadrupole moment Q (Stone, IAEA, INDC(NDS)-0833, 2021). A site's number counts its element's sites in the structure's order.", "The gradients are those of the magnetic state, whose order, uneven filling of the orbitals or slight distortion can give a site a gradient or an asymmetry that the structure's symmetry forbids. Where it makes a site's atoms differ, the largest is given. An NQR line leaves out the hyperfine field of that order, which would split it."], "caution": "Some of these results are doubtful; see the notes after them.", "structure": {"cell": {"a": 18.011, "b": 7.531, "c": 8.738, "beta": 97.59}, "sites": [["Ba", "4e", 0, 0.0876, 0.25], ["Ba", "8f", 0.0883, 0.3945, 0.9234], ["Ba", "8f", 0.2189, 0.0774, 0.33], ["As", "8f", 0.1061, 0.1941, 0.5893]], "relaxed_in": "r²SCAN+rVV10", "starting_structure": "a calculated one from the Alexandria database"}, "values": {"sites": {"Ba1": {"Vzz_1e21_V_per_m2": 7.88, "asymmetry": 0.93, "isotope": "137Ba", "quadrupole_coupling_size_MHz": 44.9, "highest_NQR_line_MHz": 25.5}, "Ba2": {"Vzz_1e21_V_per_m2": -11.7, "asymmetry": 0.53, "isotope": "137Ba", "quadrupole_coupling_size_MHz": 66.9, "highest_NQR_line_MHz": 35.0}, "Ba3": {"Vzz_1e21_V_per_m2": 7.89, "asymmetry": 0.01, "isotope": "137Ba", "quadrupole_coupling_size_MHz": 45.0, "highest_NQR_line_MHz": 22.5}, "As": {"Vzz_1e21_V_per_m2": -4.16, "asymmetry": 0.84, "Vzz_axis": "at 48° to its shortest bond (to Ba)", "isotope": "75As", "quadrupole_coupling_size_MHz": 31.3, "highest_NQR_line_MHz": 17.4}}}, "ground_state": {"method": "r²SCAN+rVV10", "program": "dft", "energy_above_hull_meV_per_atom": 31, "magnetic_order": "ferromagnetic", "kind_of_order_is_decided_in_this_method": false}, "notes_on_the_results": {"notes": ["By Löwdin's projections, As's p orbital along the axis of Vzz holds 1.35 electrons, and the two across it 1.32 each on average. These counts move charge from anions to cations, so they compare only between sites with like neighbours, and to about 0.03 electron. In our tests an imbalance of under 0.2 electron followed the gradient poorly.", "At Ba1, Ba2 and Ba3, a coarser mesh of k-points may change the gradient by up to a quarter, or by 0.04 × 10²¹ V/m² where it is small.", "Where the asymmetry is near 1, Vzz's sign and axis say little.", "The remaining notes are on the crystal's structure and ground state.", "DFT often gives a metal weak moments that the real one lacks, so this one's may not be real."]}, "run_times": {"this_property": ["r²SCAN+rVV10 single point with electric field gradients, 2 runs (14 atoms, spin-polarised): 1.9 min (162 k-points) and 3.1 min (360 k-points) on 16 vCPUs (AMD EPYC).", "r²SCAN+rVV10 single point (14 atoms, 162 k-points, spin-polarised): 2.2 min on 16 vCPUs (AMD EPYC).", "Together these used 1.9 vCPU-hours."]}}